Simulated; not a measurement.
{"formula": "TlZnAsO4", "space_group": "P2_1", "property": "spin–orbit splittings at the band edges", "method": {"name": "r²SCAN with spin–orbit coupling", "program": "dft", "known_error": "In our tests on 11 semiconductors with no atom heavier than tellurium, r²SCAN's split-off energies were typically 5% under the measured ones (in Carrier and Wei, arXiv:cond-mat/0403409), while its gaps are usually too narrow, and its spin splittings have had only one test against measurement (Sakano et al., arXiv:1205.3005)."}, "notes": ["The bands, and so the gap, were made self-consistent with spin–orbit coupling, with no atom moved.", "Coordinates of k are in the reciprocal axes of the conventional cell.", "The remaining notes are on the crystal's structure and ground state.", "The gap in r²SCAN is typically 20 to 30% too narrow, by our tests.", "With spin–orbit coupling a gap in r²SCAN is usually too narrow, so it needn't be nearer the real one than the gap without."], "values": {"r²SCAN_gap_without_the_coupling_eV": 3.77, "r²SCAN_gap_with_the_coupling_eV": 3.64, "valence_top_at": "near k = (0.08, 0.42, −0.5)", "conduction_bottom_at": "near k = (0.25, 0, 0.02)", "valence_spin_splitting_meV": 2, "conduction_spin_splitting_meV": 14}, "structure": {"cell": {"a": 8.949, "b": 5.645, "c": 8.924, "beta": 91.25}, "sites": [["Tl", "2a", 0.0023, 0, 0.3243], ["Tl", "2a", 0.4972, 0.9659, 0.1874], ["Zn", "2a", 0.172, 0.9521, 0.9268], ["Zn", "2a", 0.3218, 0.4826, 0.4012], ["As", "2a", 0.19, 0.4561, 0.0647], ["As", "2a", 0.313, 0.9817, 0.6009], ["O", "2a", 0.0209, 0.4902, 0.9776], ["O", "2a", 0.1713, 0.3922, 0.2483], ["O", "2a", 0.1799, 0.8779, 0.716], ["O", "2a", 0.2772, 0.2717, 0.5661], ["O", "2a", 0.2853, 0.2378, 0.9782], ["O", "2a", 0.2854, 0.7117, 0.0415], ["O", "2a", 0.3015, 0.8231, 0.44], ["O", "2a", 0.4821, 0.9533, 0.6875]], "relaxed_in": "r²SCAN", "starting_structure": "a calculated one from the Materials Project"}, "ground_state": {"method": "r²SCAN", "program": "dft", "energy_above_hull_meV_per_atom": 0, "magnetic_order": "none"}, "notes_on_the_results": {"notes": ["Without the coupling, neither edge is a threefold level that lies clear of the other bands, so no split-off energy is given.", "Spins at the valence edge: the band's two branches lie 1.9 meV apart. The edge lies 0.110 Å⁻¹ from the zone-boundary point k = (0, 0.5, 0.5), where time reversal makes them meet, and 22 meV higher than the band there. That is more than the splitting, so the edge has been moved by something else, and no linear coefficient describes it.", "Spins at the conduction edge: the band's two branches lie 14 meV apart. The edge lies 0.176 Å⁻¹ from the zone-boundary point k = (0.5, 0, 0), where time reversal makes them meet, and 156 meV lower than the band there. That is more than the splitting, so the edge has been moved by something else, and no linear coefficient describes it. Close to that point the band's branches part by 2αk, with α of 0.79 eV Å roughly along [1 0 0] and next to nothing across it, which doesn't count as the edge's."]}, "run_times": {"this_property": ["r²SCAN+SOC single point with band energies (28 atoms, 24 k-points, with a search for the band edges over many further k-points): 3.1 min on 16 vCPUs (AMD EPYC)."]}}